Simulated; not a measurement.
{"formula": "Y6MnGe2S14", "space_group": "P3", "property": "refractive index and optical absorption", "method": {"name": "r²SCAN by independent particles, moved to HSE06's gap, without excitons, local fields, phonons or spin–orbit coupling", "program": "dft", "known_error": "We have no test on magnets, and in our tests on 54 other crystals with direct gaps over 1.2 eV, it missed the refractive index measured below the gap by 3% on average."}, "notes": ["In a magnet one shift for all transitions is crude, and those within an ion's own shell, which colour many such crystals, are missing.", "The onsets share the error of HSE06's gap. In our tests on eight chalcogenides of divalent manganese, HSE06 missed the measured gap by 0.3 eV on average, and was about 1 eV too narrow in the one oxide.", "The remaining notes are on the crystal's structure and ground state.", "r²SCAN can choose the wrong magnetic order, or give one to a crystal that really has none."], "caution": "The crystal's structure or ground state is in some doubt; see the notes after the results.", "values": {"refractive_index_at_long_wavelengths": 2.53, "electronic_permittivity": 6.39, "refractive_index_at_589_nm": 2.67, "refractive_index_at_589_nm_by_polarisation": {"across c": 2.66, "along c": 2.7}, "birefringence_at_long_wavelengths": 0.032, "birefringence_at_589_nm": 0.037, "abbe_number": null, "onset_of_direct_absorption_at_1_per_μm_eV": 2.72, "onset_above_band_gap_eV": 0.02, "onset_of_direct_absorption_at_10_per_μm_eV": 3.78, "direct_absorption_at_589_nm_per_μm": 0, "efficiency_of_an_ideal_solar_cell_0.5_μm_thick_by_direct_absorption_percent": 7.7}, "structure": {"cell": {"a": 9.789, "c": 5.872}, "sites": [["Y", "3d", 0.1392, 0.358, 0], ["Y", "3d", 0.3607, 0.2219, 0.4924], ["Mn", "1a", 0, 0, 0.6972], ["Ge", "1b", "1/3", "2/3", 0.5789], ["Ge", "1c", "2/3", "1/3", 0.0695], ["S", "1b", "1/3", "2/3", 0.205], ["S", "1c", "2/3", "1/3", 0.6966], ["S", "3d", 0.0993, 0.251, 0.4477], ["S", "3d", 0.0973, 0.5751, 0.7371], ["S", "3d", 0.2501, 0.1492, 0.93], ["S", "3d", 0.521, 0.0976, 0.229]], "relaxed_in": "r²SCAN", "starting_structure": "a guess, made by putting other elements into another crystal's structure, and relaxing or resizing it with learned potentials"}, "ground_state": {"method": "r²SCAN", "program": "dft", "energy_above_hull_meV_per_atom": 0, "magnetic_order": "antiferromagnetic"}, "notes_on_the_results": {"notes": ["Every transition is moved up by 0.92 eV, which makes the least direct gap 2.72 eV, as in HSE06. That is also its band gap, to within 0.02 eV.", "The transition across r²SCAN's least direct gap is weak: its Kane energy 2|p|²/m is 0.02 eV, as a mean over polarisations (0.01 across c and 0.04 along c). The first transition at that point whose mean Kane energy is 1 eV or more lies 1.78 eV higher.", "Up to 10 eV, the mean ε₂, smoothed, has peaks of 0.86 at 3.2 eV and 10 at 6.7 eV.", "The mean index rises by 0.1363 from 656 to 486 nm, for an Abbe number of 12.3, which doesn't count, since the crystal absorbs at or near those wavelengths.", "Sunlight (AM1.5G) offers 4.0 mA/cm² above the band gap of 2.70 eV, of which a film 500 nm thick on a mirror, with no reflection at its front, absorbs 3.5. With only the radiative loss of a perfect absorber with that gap, a film's efficiency would be 7.7%.", "The remaining notes are on the crystal's structure and ground state.", "Without a U, the gap in r²SCAN of a compound with moments on an open d shell can be several times too narrow."]}, "run_times": {"this_property": ["HSE06 single point with band energies (46 atoms, 9 k-points, bands at 3 k-points, spin-polarised): 2.1 min on 32 vCPUs (AMD EPYC).", "r²SCAN single point with independent-particle optics, 2 runs (46 atoms, 4×4×4 k-mesh, spin-polarised): 2.7 min (1 k-point for the optics, 144 empty bands) and 1.9 h (254 empty bands) on 16 vCPUs (AMD EPYC).", "Together these used 32 vCPU-hours."]}}